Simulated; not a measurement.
{"formula": "CoNiPd2", "space_group": "P4/mmm", "property": "magnetocrystalline anisotropy and orbital moments", "method": {"name": "r²SCAN with spin–orbit coupling, in the projected form, by second variation, summed by tetrahedra", "program": "dft", "known_error": "On 20 ferromagnetic metals in our tests, given their measured structures and orders, it had the measured easy direction for 16 and the anisotropy constant within a factor of two for 10, but another order can reverse its sign. r²SCAN has no unique form for spins that can tilt. On 60 random magnets with small cells, in the DFT code but with smearing, older PAW data and coarser k-meshes, the spin–orbit part in its multicollinear form, which we trust less, differed from the projected form's by a median of 21%, and had the other sign for 6. In the projected form, second variation came within 10% of self-consistent runs for 56 of the 58 of those that had both."}, "notes": ["The anisotropy field is 2K/M, the magnetic hardness is √(K/μ₀M²), and the bound on the energy product is for a coercivity as large as that field.", "The anisotropy is for 0 K, and includes the dipolar energy. We haven't tested the orbital moments against measurements.", "The remaining notes are on the crystal's structure and ground state.", "r²SCAN puts the magnetic metals Cr, Fe and Co too low in energy beside many of their compounds, so one that has been made can seem unstable, most of all where that element is among its competing phases.", "r²SCAN can give a metal moments that are too large, or that the real one lacks, and can choose the wrong order."], "structure": {"cell": {"a": 2.66, "c": 7.338}, "sites": [["Co", "1a", 0, 0, 0], ["Ni", "1b", 0, 0, 0.5], ["Pd", "2h", 0.5, 0.5, 0.2509]], "relaxed_in": "r²SCAN", "starting_structure": "a calculated one from the Alexandria database"}, "values": {"anisotropy_constant_MJ_per_m3": 2.74, "anisotropy_energy_meV_per_magnetic_atom": 0.44, "easy_axis": "c", "direction_is_clear_of_the_k_point_error": true, "anisotropy_field_T": 8.5, "magnetic_hardness_parameter": 2.3, "bound_on_the_energy_product_kJ_per_m3": 129, "spin_magnetisation_T": 0.8, "orbital_moments_μB": {"spins along c": {"Co": 0.119, "Ni": 0.08, "Pd": 0.04}, "spins along a": {"Co": 0.091, "Ni": 0.085, "Pd": 0.032}}}, "ground_state": {"method": "r²SCAN", "program": "dft", "energy_above_hull_meV_per_atom": 74, "magnetic_order": "ferromagnetic"}, "notes_on_the_results": {"notes": ["Spin–orbit coupling is added to the collinear state by second variation. In r²SCAN the spin moments within atomic spheres are Co 2.18, Ni 0.94, Pd 0.36 μB. The magnetic atoms are taken to be those of Co and Ni.", "The easy axis is c. Spins at right angles to it, along a, cost 0.44 meV per magnetic atom more, so K = 2.74 MJ/m³, to within about 0.16 from the k-points and how they are summed.", "In meV per magnetic atom, the energy along a less that along c is made of +0.44 from spin–orbit coupling in second variation with smearing, +0.02 from removing the smearing and −0.01 from the dipolar fields between the atoms (without a sample's shape). Half the change in each element's spin–orbit energy is Co +0.13, Ni −0.05, Pd +0.35. That splits what two elements cause together equally between them, and would add up to the first part if second order were exact.", "Orbital moments are means over a site's atoms, projected on orthogonalised (Löwdin) atomic orbitals, in second variation, and positive where parallel to the atom's spin.", "The dipolar part is summed over the spin density of the run without spin–orbit coupling. It leaves out each atom's field on itself, taking an atom to be all the points that lie nearest to it.", "In its projected form, r²SCAN sees the spin density only along the direction that is being tested, so a tilt of the spins away from that direction has no exchange field.", "By the DFT code's own check, the state without spin–orbit coupling may be unstable. No lower one was sought, and it could have another anisotropy.", "The finest k-mesh has 7,840 points. The directions' energies are summed on it by tetrahedra, which have no smearing but converge more slowly with the k-mesh. The density, the spin and orbital moments and the elements' shares have a Gaussian smearing of 0.1 eV. The PAW data and the cutoff, of 561 eV, are the defaults of the DFT code."]}, "run_times": {"this_property": ["r²SCAN single point (4 atoms, 980 k-points, spin-polarised): 17 s on 4 vCPUs (Intel Xeon).", "NumPy and SciPy, dipolar sum over the spin density: 2 s on 4 vCPUs (Intel Xeon).", "r²SCAN single point with force-theorem magnetic anisotropy, continued from the converged state (4 atoms, 980 k-points, 7,840-point k-mesh for the non-self-consistent bands, spin-polarised): 2.0 min on 4 vCPUs (Intel Xeon).", "Together these used 9.4 vCPU-minutes."]}}